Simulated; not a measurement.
{"formula": "Rb3SnSb3", "space_group": "Cm", "property": "Bader charges", "method": {"name": "r²SCAN+rVV10, with Bader's analysis of the density", "program": "our DFT code", "known_error": "In our tests on over 100 crystals, our DFT code's and VASP's mean charges of an element differed by 0.01 e in the median, and by about 0.3 e at most, in perchlorates, where our DFT code's match a calculation with all the electrons."}, "notes": ["Sites are numbered by element in the order of the structure's list, and are given only where an element's atoms differ by 0.05 e or more.", "A Bader charge is not an oxidation state: in a salt it's usually smaller, and in an alloy it also counts how the atoms share the space.", "Our own script averages the atoms' charges, and gives any maximum of the density on a bond between two like atoms of a non-metal or metalloid to those atoms.", "Electrons between the atoms, as in an electride, count as an atom's unless the density has a maximum there.", "The values leave out spin–orbit coupling."], "caution": "The crystal's structure or ground state is in some doubt; see the notes after the results.", "structure": {"cell": {"a": 18.232, "b": 4.339, "c": 7.199, "beta": 96.71}, "sites": [["Rb", "2a", 0, 0, 0], ["Rb", "2a", 0.2894, 0, 0.7418], ["Rb", "2a", 0.586, 0, 0.4981], ["Sn", "2a", 0.2065, 0, 0.2512], ["Sb", "2a", 0.3666, 0, 0.2415], ["Sb", "2a", 0.6678, 0, -0.0041], ["Sb", "2a", 0.918, 0, 0.4863]], "relaxed_in": "r²SCAN+rVV10", "starting_structure": "a calculated one, made by putting other elements into a structure from the Materials Project or the Crystallography Open Database and relaxing it with the learned potential PET-OMat"}, "values": {"mean_charges_e": {"Rb": 0.73, "Sn": -0.06, "Sb": -0.71}, "charges_of_unlike_sites_e": {"Sb1": -0.37, "Sb2": -1.03, "Sb3": -0.73}, "mean_basin_volumes_Å3": {"Rb": 32.3, "Sn": 38.3, "Sb": 49.2}}, "ground_state": {"method": "r²SCAN+rVV10", "program": "our DFT code", "energy_above_hull_meV_per_atom": 19, "magnetic_order": "none"}, "notes_on_the_results": {"notes": ["The remaining notes are on the crystal's structure and ground state.", "The ground state's bands, in r²SCAN+rVV10, touch or overlap only slightly, and that functional can close a real gap."]}, "run_times": {"this_property": ["Our DFT code, r²SCAN+rVV10 single point with Bader charges (7 atoms, 144 k-points): 46 s on 4 vCPUs (Intel Xeon)."]}}